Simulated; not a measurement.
{"formula": "PdCd", "space_group": "P4/mmm", "property": "relaxed structure and formation energy", "method": {"name": "r²SCAN", "program": "dft", "known_error": "On alloys and other crystals with few anions or none in our tests, it missed measured formation enthalpies by 0.05 eV per atom and volumes by 1.5% on average. Its competing phases and elements may have used one too. Put on one zero, their energies agreed within 0.13 meV per atom in nine of ten, but about one magnetic run in fifty ended in another state."}, "notes": ["A learned potential took the relaxation's first steps, and DFT finished it. No distortion of lower symmetry was looked for, except any that an order of spins or orbitals brings, so the crystal may be unstable against one.", "The hull is built from a list of measured and predicted phases of these elements, in the same method. Most of those were relaxed by a learned potential and then loosely by DFT, which in a few left the potential's cell as it was.", "In our tests the cohesive energies of 22 transition metals missed by 0.4 eV per atom on average, and a compound carries its elements' errors in proportion.", "The states at the Fermi level are averaged over about 0.1 eV.", "The formation energy is relative to fcc Pd (ferromagnetic in r²SCAN, unlike the real metal; the moments lower it by about 10 meV per atom) and hcp Cd."], "values": {"formation_energy_eV_per_atom": -0.461, "energy_above_hull_meV_per_atom": 0, "cohesive_energy_eV_per_atom": 3.05, "band_gap_eV": 0.0, "states_at_fermi_level_per_eV_per_atom": 0.23, "unenhanced_sommerfeld_coefficient_mJ_per_K2_per_mol_of_atoms": 0.55, "density_g_per_cm3": 10.75, "volume_Å3_per_atom": 16.9, "magnetic_order": "none", "dimensions_of_bonding": 3, "is_polar": false, "nearest_neighbours_Å": {"Pd–Cd": 2.82}, "neighbours": {"Pd": "8 Cd at 2.82 Å and 4 Pd at 3.03 Å [cuboctahedron]", "Cd": "8 Pd at 2.82 Å and 4 Cd at 3.03 Å [cuboctahedron]"}, "lowest_mixture_of_other_formulas": [{"formula": "Pd5Cd6", "space_group": "Cmmm", "share_of_atoms": 0.611, "formation_energy_eV_per_atom": -0.406, "structure_is_from": "Alexandria"}, {"formula": "Pd4Cd3", "space_group": "R-3", "share_of_atoms": 0.389, "formation_energy_eV_per_atom": -0.413, "structure_is_from": "Alexandria"}], "energy_above_that_mixture_meV_per_atom": -51}, "measured": ["Measured at an unlisted temperature: a = 3.028 Å and c = 3.631 Å (Metallurgical Transactions A: Physical Metallurgy and Materials Science 13, 1123, 1982; COD 1524979). The relaxed volume is 1.5% larger.", "Measured: volume 16.64 Å³/atom (diffraction)."], "structure": {"cell": {"a": 3.031, "c": 3.679}, "sites": [["Pd", "1a", 0, 0, 0], ["Cd", "1d", 0.5, 0.5, 0.5]], "relaxed_in": "r²SCAN", "before_relaxation": {"source": "a measured one from the Crystallography Open Database", "space_group": "P4/mmm", "cell": {"a": 3.028, "c": 3.631}, "sites": [["Pd", "1a", 0, 0, 0], ["Cd", "1d", 0.5, 0.5, 0.5]]}}, "notes_on_the_results": {"notes": ["Learned potentials relaxed some other structures of this formula and put them higher, and DFT didn't calculate them. The nearest is in space group Fd-3m, and is estimated to lie about 160 meV per atom higher.", "The relaxed crystal is itself among the listed phases, one from the Materials Project, and the Materials Project or the COD lists a sample in its space group.", "No lower state came from starting with parallel spins."]}, "run_times": {"relaxation_and_ground_state": ["r²SCAN single point, 4 runs (2 atoms): from 4 s (256 k-points, spin-polarised) to 8 s (1,568 k-points, spin-polarised, light settings) on 4 vCPUs (AMD EPYC), summing to 22 s.", "r²SCAN relaxation, 2 runs (2 atoms): 10 s (2,592 k-points, 5 steps) and 17 s (6,084 k-points, 4 steps) on 4 vCPUs (AMD EPYC).", "r²SCAN single point with band energies (2 atoms, 1,296 k-points, bands at 522 k-points): 6 s on 4 vCPUs (AMD EPYC).", "Together these used 3.7 vCPU-minutes."]}}